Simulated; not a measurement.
{"formula": "LaMgIn2Al", "space_group": "I-4m2", "property": "Bader charges", "method": {"name": "r²SCAN, with Bader's analysis of the density", "program": "our DFT code", "known_error": "In our tests on over 100 crystals, our DFT code's and VASP's mean charges of an element differed by 0.01 e in the median, and by about 0.3 e at most, in perchlorates, where our DFT code's match a calculation with all the electrons."}, "notes": ["A Bader charge is not an oxidation state: in a salt it's usually smaller, and in an alloy it also counts how the atoms share the space.", "Our own script averages the atoms' charges, and gives any maximum of the density on a bond between two like atoms of a non-metal or metalloid to those atoms.", "Electrons between the atoms, as in an electride, count as an atom's unless the density has a maximum there."], "structure": {"cell": {"a": 4.561, "c": 12.113}, "sites": [["La", "2a", 0, 0, 0], ["Mg", "2c", 0, 0.5, 0.25], ["In", "4e", 0, 0, 0.3858], ["Al", "2d", 0, 0.5, 0.75]], "relaxed_in": "r²SCAN", "starting_structure": "a calculated one from the Alexandria database"}, "values": {"mean_charges_e": {"La": 1.39, "Mg": 1.47, "In": -1.56, "Al": 0.27}, "mean_basin_volumes_Å3": {"La": 26.5, "Mg": 7.4, "In": 35.7, "Al": 20.7}}, "ground_state": {"method": "r²SCAN", "program": "our DFT code", "energy_above_hull_meV_per_atom": 47, "magnetic_order": "none"}, "run_times": {"this_property": ["Our DFT code, r²SCAN single point with Bader charges (5 atoms, 800 k-points): 32 s on 4 vCPUs (Intel Xeon)."]}}